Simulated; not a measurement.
{"formula": "Sr3Rh7Cu2", "space_group": "R-3m", "property": "phonon-limited electrical resistivity", "method": {"name": "An attempt at harmonic phonons and their coupling to each spin's electrons by linear response in PBEsol, without spin–orbit coupling", "program": "dft", "known_error": "It leaves out magnons and disorder of the spins, and in our tests it gave 0.24 to 0.79 times the measured resistivities of seven magnets that are ordered at 300 K, and Fe's current a polarisation of 21%, against 77% measured in a film (arXiv:2412.20531)."}, "notes": ["It's in PBEsol since we don't run r²SCAN's linear response on magnets."], "caution": "The crystal's structure or ground state is in some doubt; see the notes after the results.", "structure": {"cell": {"a": 5.363, "c": 25.723}, "sites": [["Sr", "3a", 0, 0, 0], ["Sr", "6c", 0, 0, 0.1401], ["Rh", "3b", 0, 0, 0.5], ["Rh", "18h", 0.1658, 0.8342, 0.2536], ["Cu", "6c", 0, 0, 0.3338]], "relaxed_in": "r²SCAN", "starting_structure": "a calculated one from the Alexandria database"}, "values": {"resistivity_300K_microohm_cm": null}, "ground_state": {"method": "r²SCAN", "program": "dft", "energy_above_hull_meV_per_atom": 9, "magnetic_order": "antiferromagnetic", "kind_of_order_is_decided_in_this_method": false}, "notes_on_the_results": {"notes": ["No value is given. PBEsol loses its moments, so the response would be of another state than the ground state's. Either state may be the real one.", "The remaining notes are on the crystal's structure and ground state.", "The magnetic order is undecided, since the lowest states are too close to rank with confidence. DFT often gives a metal weak moments that the real one lacks, so this one's may not be real.", "The ground state leaves out spin–orbit coupling, which is strong on Rh, and can change or remove the moments, and with them the order and any gap."]}, "run_times": {"this_property": ["PBEsol single point, 2 runs (12 atoms): 29 s (49 k-points, spin-polarised) and 39 s (500 k-points) on 4 vCPUs (Intel Xeon).", "PBEsol single point (12 atoms, 500 k-points, spin-polarised): 27 s on 16 vCPUs (Intel Xeon).", "PBEsol relaxation (12 atoms, 196 k-points, 6 steps): 43 s on 4 vCPUs (Intel Xeon).", "Together these used 15 vCPU-minutes."]}}